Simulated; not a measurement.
{"formula": "Rb2PaNp3O12", "space_group": "P-1", "property": "magnetic ground state among collinear orders", "method": {"name": "r²SCAN+U (U = 1 eV on Np)", "program": "dft", "known_error": "Our tests don't give its error for the magnetic order of a compound of Np or Pu, and it can choose the wrong order, or give one to a crystal that really has none."}, "notes": ["The moments are spins alone, and a site's is that within a sphere whose radius is about 0.4 of its atom's shortest bond.", "A label such as Np2 counts that element's sites, in the structure's order.", "The values with spin–orbit coupling rest on a further run, with no atom moved and the spins started along c. All the others leave it out. A small change in an actinide's spin doesn't show that the coupling matters little.", "The crystal's structure is within 0.1 Å of space group C2/m.", "Few compounds of Pa have been made, so a missing competing phase is likelier than usual.", "The moments on neptunium are the spins alone, without the orbital moment, which opposes the spin and is usually as large or larger. The real moments on neptunium, and their order, may be quite different, or they may vanish.", "With spin–orbit coupling a gap in r²SCAN+U is usually too narrow, so it needn't be nearer the real one than the gap without.", "With a U, an order of the f orbitals can distort a crystal far more than it really does."], "caution": "Some of these results are doubtful; see the notes after them.", "structure": {"cell": {"a": 7.905, "b": 7.934, "c": 7.937, "alpha": 119.85, "beta": 119.65, "gamma": 90.18}, "sites": [["Rb", "2i", 0.3209, 0.6524, 0.3055], ["Pa", "1a", 0, 0, 0], ["Np", "1b", 0, 0, 0.5], ["Np", "1d", 0.5, 0, 0], ["Np", "1g", 0, 0.5, 0.5], ["O", "2i", 0.0486, 0.3105, 0.6215], ["O", "2i", 0.063, 0.3141, 0.2447], ["O", "2i", 0.0674, 0.9333, 0.2488], ["O", "2i", 0.2935, 0.0624, 0.7311], ["O", "2i", 0.2929, 0.6669, 0.7267], ["O", "2i", 0.3445, 0.0727, 0.1404]], "relaxed_in": "r²SCAN+U (U = 1 eV on Np)", "starting_structure": "a calculated one from the Alexandria database"}, "values": {"magnetic_order": "ferrimagnetic", "kind_of_order_is_decided_in_this_method": false, "net_moment_μB_per_formula_unit": 2.0, "magnetisation_T": 0.066, "site_moments_μB": {"Np2": 1.7, "Np3": -0.99, "Np1": 1.03, "O5": 0.04, "O4": -0.06, "O3": -0.03, "O6": -0.09, "O2": 0.03}, "with_spin_orbit": {"sizes_of_spin_moments_μB": {"Np": {"from": 0.92, "to": 1.58}}, "net_spin_moment_μB_per_formula_unit": 1.89}, "without_it_on_the_same_k_points": {"sizes_of_spin_moments_μB": {"Np": {"from": 0.99, "to": 1.7}}, "net_spin_moment_μB_per_formula_unit": 2.0}, "list_of_orders": [{"order": "spins opposed in all of the Np1–Np3 pairs at 3.97 Å, all of the Np2–Np3 pairs at 3.98 Å, none of the Np1–Np2 pairs at 3.98 Å, all at 6.85 Å and none of the Np1–Np3 pairs at 6.88 Å", "energy_meV_per_magnetic_atom": -5.5}, {"order": "the ground state's order (spins opposed in all of the Np1–Np3 pairs at 3.97 Å, all of the Np2–Np3 pairs at 3.98 Å, none of the Np1–Np2 pairs at 3.98 Å, none at 6.85 Å and all of the Np1–Np3 pairs at 6.88 Å)", "energy_meV_per_magnetic_atom": -5.4}, {"order": "spins opposed in all of the Np1–Np3 pairs at 3.97 Å, half of the Np2–Np3 pairs at 3.98 Å, half of the Np1–Np2 pairs at 3.98 Å, half at 6.85 Å and all of the Np1–Np3 pairs at 6.88 Å", "energy_meV_per_magnetic_atom": -2.7}, {"order": "parallel spins", "energy_meV_per_magnetic_atom": 0}]}, "ground_state": {"method": "r²SCAN+U", "program": "dft", "energy_above_hull_meV_per_atom": 62}, "notes_on_the_results": {"notes": ["By their coarse meshes of k-points, the list's energies can be several meV off.", "The crystal's relaxation moved far from the starting structure.", "The crystal's relaxation began in space group R-3m with 18 atoms in the primitive cell, and didn't keep that symmetry.", "The magnetic order is undecided, since the lowest states are too close to rank with confidence. One of them has opposed spins and no net moment, and the values are for another. Spins are opposed in all of the Np1–Np3 pairs at 3.97 Å and in all of the Np2–Np3 pairs at 3.98 Å. The pairs that O bridges at over 140° are Np–O–Np at 3.98 Å (141 to 142°), 2/3 opposed.", "No state is clearly lower than this one, of those found from 21 collinear starts. The list's distances and energies, per Np, are from rougher runs with fewer k-points, on the structure relaxed from parallel spins. With the full k-points, and relaxed only where that promised a gain, this state lies 5.4 meV per Np below parallel spins. Relaxing this order promised next to no gain, so its structure is the one to which the parallel start relaxed. The list leaves out further states, from −2.7 up.", "The electrons with a U may settle in several states, and this is the lowest that a search found in this cell. The orbitals with a U have less symmetry than the starting structure, and the atoms were free to follow."]}}